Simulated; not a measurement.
{"formula": "LaPdIn5", "space_group": "P4/mmm", "property": "Bader charges", "method": {"name": "r²SCAN, with Bader's analysis of the density", "program": "our DFT code", "known_error": "In our tests on over 100 crystals, our DFT code's and VASP's mean charges of an element differed by 0.01 e in the median, and by about 0.3 e at most, in perchlorates, where our DFT code's match a calculation with all the electrons."}, "notes": ["Sites are numbered by element in the order of the structure's list, and are given only where an element's atoms differ by 0.05 e or more.", "A Bader charge is not an oxidation state: in a salt it's usually smaller, and in an alloy it also counts how the atoms share the space.", "Our own script averages the atoms' charges, and gives any maximum of the density on a bond between two like atoms of a non-metal or metalloid to those atoms.", "Electrons between the atoms, as in an electride, count as an atom's unless the density has a maximum there."], "structure": {"cell": {"a": 4.759, "c": 7.636}, "sites": [["La", "1a", 0, 0, 0], ["Pd", "1b", 0, 0, 0.5], ["In", "1c", 0.5, 0.5, 0], ["In", "4i", 0, 0.5, 0.3044]], "relaxed_in": "r²SCAN", "starting_structure": "a calculated one from the Alexandria database"}, "values": {"mean_charges_e": {"La": 1.25, "Pd": -0.88, "In": -0.07}, "charges_of_unlike_sites_e": {"In1": -0.39, "In2": 0.01}, "mean_basin_volumes_Å3": {"La": 23.1, "Pd": 21.9, "In": 25.6}}, "ground_state": {"method": "r²SCAN", "program": "our DFT code", "energy_above_hull_meV_per_atom": 0, "magnetic_order": "none"}, "run_times": {"this_property": ["Our DFT code, r²SCAN single point with Bader charges (7 atoms, 512 k-points): 16 s on 4 vCPUs (AMD EPYC)."]}}